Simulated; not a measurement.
{"formula": "BeSe", "space_group": "P4/nmm", "property": "orbital make-up of the electronic states", "method": {"name": "r²SCAN+rVV10, with Löwdin's projections of the states", "program": "our DFT code", "known_error": "In our tests on 61 crystals, our DFT code and VASP agreed within 0.05 eV on a centre and 1 point on a share nine times in ten, but another choice of orbitals often changes a share by 10 to 60% of itself, and typically moves a centre by 0.1 eV, or by 0.3 for an early metal's d and 0.7 for a metal's p."}, "notes": ["Our DFT code projects the states on free atoms' orbitals, made orthogonal by Löwdin's method, and our own script averages over energy, so counts and shares are approximate.", "A shell's centre is the mean energy of the middle 80% of its filled states, over all its element's atoms, and its marks are the means around their 10% and 90% points. Its count includes its share of the bonds, so a formally empty shell has one too.", "Energies are from the valence-band top, and states are counted down to −17 eV. A shell may have gaps between its marks, so its centre is a mean and needn't be a level. Weight in a distant band can pull a mark far out, and the centre too.", "The shares of the highest filled and the lowest empty state are means over any states that are degenerate with them. Those within 0.3 eV can differ, since a flatter band nearby can outweigh that state.", "These states are calculated without spin–orbit coupling, which would split Se 4p.", "The remaining notes are on the crystal's structure and ground state.", "The gap in r²SCAN+rVV10 is typically 20 to 30% too narrow, by our tests."], "caution": "Some of these results are doubtful; see the notes after them.", "values": {"filled_shells": {"Se 4p": {"electrons_per_atom": 4.3, "centre_eV": -2.58, "lower_mark_eV": -4.9, "upper_mark_eV": -0.7}}, "shares_within_0.3_eV_of_the_valence_band_top_percent": {"Se 4p": 94, "the rest": 6}, "shares_within_0.3_eV_of_the_conduction_band_bottom_percent": {"Se 4p": 2, "the rest": 98}, "shares_of_the_highest_filled_state_percent": {"Se 4p": 95, "the rest": 5}, "shares_of_the_lowest_empty_state_percent": {"the rest": 100}}, "structure": {"origin_choice": 2, "cell": {"a": 3.632, "c": 5.658}, "sites": [["Be", "2a", 0.75, 0.25, 0], ["Se", "2c", 0.25, 0.25, 0.2362]], "relaxed_in": "r²SCAN+rVV10", "starting_structure": "a calculated one from the Alexandria database"}, "ground_state": {"method": "r²SCAN+rVV10", "program": "our DFT code", "energy_above_hull_meV_per_atom": 149, "magnetic_order": "none"}, "notes_on_the_results": {"notes": ["The rest of the states lies in shells that aren't named, such as most elements' outer s, or in no orbital, as between the atoms. At the conduction-band bottom it is so large that the named shells are a poor description.", "The remaining notes are on the crystal's structure and ground state.", "The crystal lies 149 meV per atom above another structure of this formula, one from the Materials Project in space group F-43m."]}, "run_times": {"this_property": ["Our DFT code, r²SCAN+rVV10 single point with density of states (4 atoms, 245 k-points, 2,250-point k-mesh for the density of states): 8 s on 4 vCPUs (AMD EPYC)."]}}